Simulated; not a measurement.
{"molecule": "Ru(NH2)3", "what": "How triamidoruthenium ionises, takes up an electron and breaks into ions, in the gas", "formula": "H6N3Ru", "ligands": {"NH2": "amido"}, "about": "Each species is calculated as one molecule in vacuum, in its lowest form found. Molecules are chosen to fill series, and some have never been made.", "series": ["The ions of M(NH2)3, in the gas", "The ions of RuX3, in the gas", "The ions of RuF₃₋ₙ(NH2)ₙ, in the gas", "The ions of RuCl₃₋ₙ(NH2)ₙ, in the gas", "The ions of Ru(NH2)ₙ, in the gas", "Ions by the loss of NH2 from M(NH2)3, in the gas", "Ions by the loss of X from RuX3, in the gas", "Ions by the loss of NH2 from Ru(NH2)ₙ, in the gas"], "method": {"program": "PySCF 2.15.1, with density fitting. Our own code converges most of its orbitals, by direct minimisation, moves the atoms, and does some of its sums in a faster order.", "structures": "Relaxed in ωB97X-D3(BJ) and def2-TZVP (def2-SVP on C and H past 12 atoms), with core potentials beyond Kr, and with diffuse s and p functions for an anion. Differences of its forces gave the harmonic vibrations. Hirshfeld's charges and spins rest on spherical, spin-restricted Hartree–Fock atoms in their ground configurations, with fractional fillings.", "search": "A neutral's shapes, conformers and spins were searched with the learned potential OrbMol-v2, and then with DFT. Each ion was relaxed in its likely spins, first in def2-SVP, from the neutral's structure, from forms that the potential proposed and, with up to 8 atoms, from stretched and bent ones. It's the lowest form that any start reached, even if its bonds changed. Other isomers weren't searched for, and may lie lower.", "energies": "Differences of single points on those structures, with all electrons and scalar relativity (X2C), in x2c-TZVPPall with diffuse s, p and d functions (on H, x2c-TZVPall with a diffuse s). Each electronic state is the lowest found in ωB97X-D3(BJ), and the other methods start from it. Open shells are unrestricted, and so is a singlet where that was found to lower it. The main method is ωB97M-V, whose VV10 term is added after convergence, and B2GP-PLYP is a double hybrid. Each species has the spin that is lowest in ωB97M-V, unless all three other functionals put another lower. PBE0, and r²SCAN more so, tend to spread a hole or an extra electron too widely, which makes such ions too stable. An anion counts only if it holds its electron, in ωB97M-V and at its own structure, since the energy of one that doesn't depends on the basis.", "CCSD(T)": "On BHandHLYP's determinant of the same state, in x2c-QZVPPall with diffuse s to f functions (on H, x2c-TZVPPall with diffuse s and p). The empty orbitals are cut to the natural ones with fillings over about 10⁻⁴, and MP2 adds the rest. The valence is correlated, with the outer core of groups 1 to 12 and the filled d shell of groups 13 and 14. It isn't extrapolated to a complete basis.", "shared_terms": "Every method's value includes the same spin–orbit shift, from two-component X2C with Boettger's screening, in a split-valence basis, with 30% exact and 70% non-collinear Slater exchange, whose spin part is scaled where a transition metal's spin would otherwise change. In tests that scaling itself lowered a state by up to 0.14 eV (2% of an ionisation energy), and which states had it isn't recorded. The shift can also miss much of a degenerate level's lowering, which matters most in small radicals of heavy metals. Adiabatic values and thresholds are for 0 K, with the same unscaled zero-point energies. Vertical ones have none. An affinity is positive where the anion lies below the neutral.", "neutrals_whose_search_was_refined_in_PBE0-D3(BJ)_in_dft": ["NH2"]}, "checks_against_measurements": ["On 24 measured vertical ionisation energies of transition metals' compounds (d⁰ and d¹⁰ halides and oxides, metallocenes and two carbonyls), ωB97M-V is off by a mean of 0.22 eV (2.3%), which passes the limit of 5% that was set beforehand, as do its trends. It had no case like this one, so this counts as unchecked.", "On 23 measured adiabatic ionisation energies of transition metals' compounds (small oxides, carbonyls, Cp compounds and three monofluorides), ωB97M-V is off by a mean of 0.22 eV (2.9%), which passes the limit of 5% that was set beforehand, as do its trends. It had no case like this one, so this counts as unchecked.", "On 36 measured adiabatic electron affinities of transition metals' compounds (mostly oxides and carbonyls, with only two halides), ωB97M-V is off by a mean of 0.20 eV (9.8%), which passes the limit of 12% that was set beforehand, as do its trends. It had no case like this one, so this counts as unchecked.", "On 14 measured vertical detachment energies (two thirds of them of metal halides' closed-shell anions), ωB97M-V is off by a mean of 0.13 eV (2.7%), but that is too few to judge. It gave no value for 1 more. Its mean signed error is -2.0%, and its largest is 0.22 eV. Its differences between related molecules are 17% off, and 5 of the 5 that are clearly not zero have the right sign. The other methods' mean errors are PBE0-D3(BJ) 11.1% on 14, r²SCAN-D4 15.0% on 14, B2GP-PLYP-D3(BJ) 5.4% on 14, CCSD(T) 1.2% on 14.", "On 16 measured thresholds of dissociative ionisation (of halomethanes, three hydrides and three carbonyls), ωB97M-V is off by a mean of 0.25 eV (2.1%), which passes the limit of 3% that was set beforehand, as do its trends. It had no case like this one, so this counts as unchecked.", "Vertical affinities and the other thresholds have no check of their own."], "check_of_the_search": "120 of these molecules, of up to 25 atoms, were drawn at random and calculated again from other starts, with twice the search. Of 63 main-group ones, 59 kept their ionisation energies and adiabatic affinity within 0.05 eV (about 0.5% of an ionisation energy), and in 1 a value changed by over 0.2 eV or only one search found the ion. Of 57 with a transition metal, 54 kept their ionisation energies and adiabatic affinity within 0.05 eV (about 0.5% of an ionisation energy), and in none a value changed by over 0.2 eV or only one search found the ion.", "check_in_a_second_code": "Psi4 1.11 repeated ωB97M-V's single points for 56 small molecules drawn at random, from its own first guess and with no search for the electronic state. Of 99 adiabatic ionisation energies and affinities, 88 agree within 0.02 eV (about 0.2% of an ionisation energy, or 1% of an affinity), and 9 differ by over 0.1 eV. In 8 of those Psi4's total energies are the higher, as they would be if it stopped in a higher state. The median difference is 0.3 meV. ", "doubts": ["Some of these results are doubtful; see the notes after them."], "ionisation": {"vertical_ionisation_energy": {"eV": {"ωB97M-V": 8.01, "PBE0-D3(BJ)": 7.76, "r²SCAN-D4": 7.58, "B2GP-PLYP-D3(BJ)": 7.76, "CCSD(T)": 7.83}, "agreement": "They agree on its sign, and span 0.43 eV (5% of ωB97M-V's).", "of_which_eV": {"spin–orbit": -0.04}}, "adiabatic_ionisation_energy": {"eV": {"ωB97M-V": 7.64, "PBE0-D3(BJ)": 7.56, "r²SCAN-D4": 7.37, "B2GP-PLYP-D3(BJ)": 7.33, "CCSD(T)": 7.41}, "agreement": "They agree on its sign, and span 0.31 eV (4% of ωB97M-V's).", "of_which_eV": {"zero-point": 0.05, "spin–orbit": 0.0}}, "the_ion's_relaxation_from_the_neutral's_structure_in_ωB97M-V_eV": -0.45, "the_orbital_that_is_emptied_in_ωB97M-V": {"percent_on": {"Ru 4d": 94, "H 1s": 5}, "rms_radius_Å": 1.1, "without_that_electron_it_is_a": "triplet"}}, "attachment": {"vertical_electron_affinity": {"eV": {"ωB97M-V": 0.55, "PBE0-D3(BJ)": 0.48, "r²SCAN-D4": 0.52, "B2GP-PLYP-D3(BJ)": 0.75, "CCSD(T)": 0.8}, "agreement": "They agree on its sign, and span 0.32 eV (58% of ωB97M-V's).", "of_which_eV": {"spin–orbit": -0.02}}, "adiabatic_electron_affinity": {"eV": {"ωB97M-V": 0.65, "PBE0-D3(BJ)": 0.57, "r²SCAN-D4": 0.61, "B2GP-PLYP-D3(BJ)": 0.83, "CCSD(T)": 0.89}, "agreement": "They agree on its sign, and span 0.32 eV (49% of ωB97M-V's).", "of_which_eV": {"zero-point": 0.08, "spin–orbit": -0.02}}, "anion's_vertical_detachment_energy": {"eV": {"ωB97M-V": 0.57, "PBE0-D3(BJ)": 0.5, "r²SCAN-D4": 0.53, "B2GP-PLYP-D3(BJ)": 0.75, "CCSD(T)": 0.82}, "agreement": "They agree on its sign, and span 0.32 eV (56% of ωB97M-V's).", "of_which_eV": {"spin–orbit": -0.02}}, "the_ion's_relaxation_from_the_neutral's_structure_in_ωB97M-V_eV": -0.02, "the_extra_electron's_orbital_in_the_relaxed_anion_in_ωB97M-V": {"percent_on": {"Ru 4d": 67, "Ru 5s": 28, "N 2p": 4}, "rms_radius_Å": 1.6, "without_that_electron_it_is_a": "doublet"}}, "breaking": {"a_threshold_is": "The least energy that an electron has to bring, for two parts at rest in their lowest forms. An ion can appear later than that, since no barrier or rate of breaking is calculated, and attachment happens only at the molecule's resonances, which aren't calculated either. A negative threshold means that the step gives out energy. To break a bond into neutrals or an ion pair, an electron usually has to excite the molecule first, which can take several eV more than the energy given. Only the breaks that are listed were calculated, and another, such as one within a ligand or the loss of H2 or HX, may need less.", "breaks": [{"parts": [{"species": "Ru(NH2)2", "name": "diamidoruthenium", "spins": {"Ru(NH2)2": "triplet", "Ru(NH2)2⁺": "doublet", "Ru(NH2)2⁻": "quartet"}, "in_ωB97M-V_eV": {"adiabatic ionisation energy": 7.32, "adiabatic electron affinity": 1.19}}, {"species": "NH2", "name": "amino radical", "spins": {"NH2": "doublet", "NH2⁺": "triplet", "NH2⁻": "singlet"}, "in_ωB97M-V_eV": {"adiabatic ionisation energy": 11.11, "adiabatic electron affinity": 0.67}}], "thresholds": [{"bond dissociation energy at 0 K": "Ru(NH2)3 → Ru(NH2)2 + NH2", "eV": {"ωB97M-V": 3.27, "PBE0-D3(BJ)": 3.29, "r²SCAN-D4": 3.3, "B2GP-PLYP-D3(BJ)": 3.36, "CCSD(T)": 3.34}, "agreement": "They agree on its sign, and span 0.09 eV (3% of ωB97M-V's).", "of_which_eV": {"zero-point": -0.21, "spin–orbit": -0.01}}, {"dissociative ionisation": "e⁻ + Ru(NH2)3 → Ru(NH2)2⁺ + NH2 + 2 e⁻", "eV": {"ωB97M-V": 10.58, "PBE0-D3(BJ)": 10.56, "r²SCAN-D4": 10.55, "B2GP-PLYP-D3(BJ)": 10.55, "CCSD(T)": 10.57}, "agreement": "They agree on its sign, and span 0.03 eV (0% of ωB97M-V's).", "of_which_eV": {"zero-point": -0.18, "spin–orbit": -0.01}, "dissociation_energy_of_Ru(NH2)3⁺_into_these_in_ωB97M-V_eV": 2.94}, {"dissociative ionisation": "e⁻ + Ru(NH2)3 → Ru(NH2)2 + NH2⁺ + 2 e⁻", "eV": {"ωB97M-V": 14.37, "PBE0-D3(BJ)": 14.38, "r²SCAN-D4": 14.38, "B2GP-PLYP-D3(BJ)": 14.44, "CCSD(T)": 14.46}, "agreement": "They agree on its sign, and span 0.09 eV (1% of ωB97M-V's).", "of_which_eV": {"zero-point": -0.27, "spin–orbit": -0.01}, "dissociation_energy_of_Ru(NH2)3⁺_into_these_in_ωB97M-V_eV": 6.73}, {"dissociative attachment": "e⁻ + Ru(NH2)3 → Ru(NH2)2⁻ + NH2", "eV": {"ωB97M-V": 2.08, "PBE0-D3(BJ)": 2.27, "r²SCAN-D4": 2.27, "B2GP-PLYP-D3(BJ)": 2.18, "CCSD(T)": 2.02}, "agreement": "They agree on its sign, and span 0.25 eV (12% of ωB97M-V's).", "of_which_eV": {"zero-point": -0.36, "spin–orbit": -0.02}, "dissociation_energy_of_Ru(NH2)3⁻_into_these_in_ωB97M-V_eV": 2.73}, {"dissociative attachment": "e⁻ + Ru(NH2)3 → Ru(NH2)2 + NH2⁻", "eV": {"ωB97M-V": 2.6, "PBE0-D3(BJ)": 2.74, "r²SCAN-D4": 2.76, "B2GP-PLYP-D3(BJ)": 2.71, "CCSD(T)": 2.61}, "agreement": "They agree on its sign, and span 0.16 eV (6% of ωB97M-V's).", "of_which_eV": {"zero-point": -0.22, "spin–orbit": -0.01}, "dissociation_energy_of_Ru(NH2)3⁻_into_these_in_ωB97M-V_eV": 3.24}, {"ion pair": "e⁻ + Ru(NH2)3 → Ru(NH2)2⁺ + NH2⁻ + e⁻", "eV": {"ωB97M-V": 9.91, "PBE0-D3(BJ)": 10.02, "r²SCAN-D4": 10.02, "B2GP-PLYP-D3(BJ)": 9.9, "CCSD(T)": 9.84}, "agreement": "They agree on its sign, and span 0.18 eV (2% of ωB97M-V's).", "of_which_eV": {"zero-point": -0.19, "spin–orbit": -0.01}}]}], "notes": ["In ωB97M-V the lowest dissociative ionisation here is e⁻ + Ru(NH2)3 → Ru(NH2)2⁺ + NH2 + 2 e⁻, at 10.58 eV. It's the lowest in the other methods too.", "In ωB97M-V the lowest dissociative attachment here is e⁻ + Ru(NH2)3 → Ru(NH2)2⁻ + NH2, at 2.08 eV. It's the lowest in the other methods too."]}, "structures": [{"species": "Ru(NH2)3", "spin": "doublet", "⟨S²⟩_in_ωB97M-V": 0.75, "spins_relaxed": ["doublet", "quartet", "sextet"], "starts_relaxed": {"by the learned potential": 46, "by DFT": 4}, "in_ωB97X-D3(BJ)": {"parts": [{"part": "Ru", "count": 1, "Hirshfeld_charge_e": 0.49, "Hirshfeld_spin": 0.95}, {"part": "NH2", "count": 3, "distances_Å": {"Ru–N": 1.867}, "Hirshfeld_charge_e": -0.16, "Hirshfeld_spin": 0.01}], "angles_degrees": {"N–Ru–N": [120]}, "zero_point_energy_eV": 2.128, "atoms_Å": "Ru 0.000 0.000 0.000; N 1.324 0.775 -1.064; H 1.621 1.738 -0.994; H 1.832 0.278 -1.782; N 0.458 -0.811 1.617; H 0.483 -0.335 2.508; H 0.712 -1.785 1.708; N -1.780 0.024 -0.560; H -2.204 -0.702 -1.120; H -2.438 0.760 -0.343"}}, {"species": "Ru(NH2)3⁺", "spin": "singlet", "spins_relaxed": ["singlet", "triplet", "quintet"], "electronic_energies_of_other_low_spins_over_this_one_eV": {"triplet": {"ωB97M-V": 0.05, "PBE0-D3(BJ)": -0.06, "r²SCAN-D4": -0.05, "B2GP-PLYP-D3(BJ)": 0.19}}, "starts_relaxed": {"by the learned potential": 84, "by DFT": 7}, "in_ωB97X-D3(BJ)": {"parts": [{"part": "Ru", "count": 1, "Hirshfeld_charge_e": 0.71}, {"part": "NH2", "count": 1, "distances_Å": {"Ru–N": 1.815}, "Hirshfeld_charge_e": 0.13}, {"part": "NH2", "count": 2, "distances_Å": {"Ru–N": 1.812}, "Hirshfeld_charge_e": 0.08}], "angles_degrees": {"N–Ru–N": [110, 114]}, "zero_point_energy_eV": 2.173, "atoms_Å": "Ru 0.000 0.000 0.000; N -0.181 0.313 -1.779; H 0.531 0.076 -2.464; H -0.895 0.923 -2.169; N -0.823 1.307 0.948; H -1.229 1.084 1.856; H -0.684 2.304 0.825; N 1.748 -0.237 0.416; H 1.998 -0.848 1.192; H 2.506 0.387 0.161"}}, {"species": "Ru(NH2)3⁻", "spin": "singlet", "spins_relaxed": ["singlet", "triplet", "quintet"], "electronic_energies_of_other_low_spins_over_this_one_eV": {"triplet": {"ωB97M-V": 0.5, "PBE0-D3(BJ)": 0.63, "r²SCAN-D4": 0.63, "B2GP-PLYP-D3(BJ)": 0.83}}, "starts_relaxed": {"by the learned potential": 84, "by DFT": 7}, "in_ωB97X-D3(BJ)": {"parts": [{"part": "Ru", "count": 1, "Hirshfeld_charge_e": -0.01}, {"part": "NH2", "count": 3, "distances_Å": {"Ru–N": 1.884}, "Hirshfeld_charge_e": -0.33}], "angles_degrees": {"N–Ru–N": [120]}, "zero_point_energy_eV": 2.049, "atoms_Å": "Ru 0.000 0.000 0.000; N 1.342 0.781 -1.067; H 1.634 1.746 -0.992; H 1.856 0.286 -1.784; N 0.453 -0.817 1.636; H 0.482 -0.332 2.523; H 0.699 -1.793 1.732; N -1.796 0.036 -0.568; H -2.226 -0.683 -1.135; H -2.447 0.777 -0.341"}}], "notes_on_the_results": {"doubts": ["The methods disagree on the spin of Ru(NH2)3⁺: the triplet is lower in PBE0-D3(BJ) and r²SCAN-D4, by up to 0.06 eV. The relaxed Ru(NH2)3⁺ is taken as the singlet in every method.", "The quintet of Ru(NH2)2 lies too close to its triplet to be sure of its spin.", "Ru(NH2)2⁻ keeps 2 imaginary modes, of up to 130i cm⁻¹, which pushing the atoms that way didn't remove."]}, "run_times": ["search over shapes, conformers and spins, with the learned potential OrbMol-v2, 2 runs (7 to 10 atoms): 40 to 44 s each on 4 vCPUs (Intel Xeon).", "ωB97X-D3(BJ) relaxations of a neutral species, with its vibrations, and its single points in four functionals and with spin–orbit coupling, and its ions at that structure, its Hartree–Fock orbitals and its dipole in small fields, in PySCF, 3 runs (3 to 10 atoms): 36 to 2,164 s each on 4 vCPUs (AMD EPYC).", "CCSD(T) in a quadruple-zeta basis, in PySCF, 6 runs (10 atoms): 175 to 1,568 s each on 16 vCPUs (AMD EPYC, Intel Xeon).", "search over the ions' shapes, conformers and spins, with the learned potential OrbMol-v2, 3 runs (3 to 10 atoms): 16 to 193 s each on 4 vCPUs (AMD EPYC).", "ωB97X-D3(BJ) relaxations of a cation, with its vibrations, and its single points in four functionals and with spin–orbit coupling, in PySCF, 3 runs (3 to 10 atoms): 22 to 1,608 s each on 4 vCPUs (AMD EPYC, Intel Xeon).", "ωB97X-D3(BJ) relaxations of an anion, with its vibrations, and its single points in four functionals and with spin–orbit coupling, in PySCF, 3 runs (3 to 10 atoms): 26 to 1,387 s each on 4 vCPUs (AMD EPYC).", "CCSD(T) in a quadruple-zeta basis, in PySCF, 6 runs (7 atoms): 286 to 694 s each on 8 vCPUs (AMD EPYC).", "CCSD(T) in a quadruple-zeta basis, in PySCF, 3 runs (3 atoms): 9 to 10 s each on 4 vCPUs (AMD EPYC)."]}